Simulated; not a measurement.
{"formula": "K4MgCdSn2", "space_group": "P-6m2", "property": "relaxed structure and formation energy", "method": {"name": "r²SCAN", "program": "dft", "known_error": "On alloys and other crystals with few anions or none in our tests, it missed measured formation enthalpies by 0.05 eV per atom and volumes by 1.5% on average. Its competing phases and elements may have used any of our builds. Put on one zero, their energies agreed within 0.13 meV per atom in nine of ten, but about one magnetic run in fifty ended in another state."}, "notes": ["A learned potential took the relaxation's first steps, and DFT finished it. No distortion of lower symmetry was looked for, except any that an order of spins or orbitals brings, so the crystal may be unstable against one.", "The values with spin–orbit coupling rest on a further run, with no atom moved. All the others leave it out.", "The hull is built from a list of measured and predicted phases of these elements, in the same method. Most of those were relaxed by a learned potential and then loosely by DFT, which in a few left the potential's cell as it was.", "A label such as K1 counts that element's sites, in the structure's order.", "The formation energy is relative to bcc K, hcp Mg, hcp Cd and grey Sn.", "Our list of phases has no other structure of this formula, so none was compared.", "r²SCAN puts grey tin, the reference for Sn, about 0.1 eV per atom too far below white tin, the metal (against the real difference in Mehl et al., arXiv:2010.07168). So a metal's formation energy can be about 0.1 eV too high for each Sn atom, as our fit to measured intermetallics also finds, with a wide scatter. That changes its energy above the hull only where elemental Sn is a competing phase.", "Its two gaps alone don't show whether spin–orbit coupling has inverted the bands."], "caution": "Some of these results are doubtful; see the notes after them.", "structure": {"cell": {"a": 5.238, "c": 12.176}, "sites": [["K", "2g", 0, 0, 0.3388], ["K", "2h", "1/3", "2/3", 0.165], ["Mg", "1e", "2/3", "1/3", 0], ["Cd", "1f", "2/3", "1/3", 0.5], ["Sn", "1a", 0, 0, 0], ["Sn", "1d", "1/3", "2/3", 0.5]], "relaxed_in": "r²SCAN", "before_relaxation": {"source": "a calculated one from the Open Quantum Materials Database", "space_group": "P-6m2", "cell": {"a": 5.266, "c": 12.048}, "sites": [["K", "2g", 0, 0, 0.3356], ["K", "2h", "1/3", "2/3", 0.1659], ["Mg", "1e", "2/3", "1/3", 0], ["Cd", "1f", "2/3", "1/3", 0.5], ["Sn", "1a", 0, 0, 0], ["Sn", "1d", "1/3", "2/3", 0.5]]}}, "values": {"formation_energy_eV_per_atom": -0.247, "energy_above_hull_meV_per_atom": 23, "cohesive_energy_eV_per_atom": 1.84, "band_gap_eV": 0.0, "states_at_fermi_level_per_eV_per_atom": 0.012, "unenhanced_sommerfeld_coefficient_mJ_per_K2_per_mol_of_atoms": 0.03, "density_g_per_cm3": 3.04, "volume_Å3_per_atom": 36.17, "magnetic_order": "none", "formation_energy_with_spin_orbit_eV_per_atom": -0.249, "band_gap_with_spin_orbit_eV": 0.12, "dimensions_of_bonding": 3, "is_polar": false, "nearest_neighbours_Å": {"Cd–Sn": 3.02, "Mg–Sn": 3.02, "K–Cd": 3.61, "K–Mg": 3.63}, "neighbours": {"K1": "3 Cd at 3.61 Å, 4 Sn (3 at 3.61 and 1 at 4.13 Å) and 4 K (3 at 3.69 and 1 at 3.92 Å)", "K2": "3 Mg at 3.63 Å, 4 Sn (3 at 3.63 and 1 at 4.08 Å) and 4 K (3 at 3.69 and 1 at 4.02 Å)", "Mg": "3 Sn at 3.02 Å and 6 K at 3.63 Å", "Cd": "3 Sn at 3.02 Å and 6 K at 3.61 Å", "Sn1": "3 Mg at 3.02 Å and 8 K (6 at 3.63 and 2 at 4.13 Å)", "Sn2": "3 Cd at 3.02 Å and 8 K (6 at 3.61 and 2 at 4.08 Å)"}, "lowest_mixture_of_other_formulas": [{"formula": "K2CdSn", "space_group": "Cmcm", "share_of_atoms": 0.5, "formation_energy_eV_per_atom": -0.293, "structure_is_from": "the Materials Project"}, {"formula": "K2MgSn", "space_group": "Cmcm", "share_of_atoms": 0.5, "formation_energy_eV_per_atom": -0.247, "structure_is_from": "OQMD"}], "energy_above_that_mixture_meV_per_atom": 23}, "notes_on_the_results": {"notes": ["The states at the Fermi level are averaged over about 0.1 eV. The mesh of k-points doesn't resolve so few, so they and the Sommerfeld coefficient are only rough.", "No moments survive from a start with parallel spins.", "Any gap is under 0.05 eV, as the valence and conduction bands touch or nearly do.", "Its bands, in r²SCAN, touch or overlap only slightly, and that functional can close a real gap."]}, "run_times": {"relaxation_and_ground_state": ["The learned potential PET-MAD, first guess at the structure, which DFT may not use (8 atoms): 23 s on 4 vCPUs (Intel Xeon).", "r²SCAN single point, 3 runs (8 atoms): from 10 s (147 k-points, light settings) to 21 s (50 k-points, spin-polarised) on 4 vCPUs (Intel Xeon), summing to 49 s.", "r²SCAN relaxation (8 atoms, 147 k-points, 6 steps): 33 s on 4 vCPUs (Intel Xeon).", "r²SCAN relaxation (8 atoms, 400 k-points, 3 steps): 11 s on 16 vCPUs (Intel Xeon).", "r²SCAN single point with band energies, 2 runs (8 atoms, 256 k-points): 15 s (bands at 104 k-points) and 19 s (bands at 238 k-points) on 16 vCPUs (Intel Xeon).", "r²SCAN single point with band energies (8 atoms, 256 k-points, bands at 13 k-points): 27 s on 4 vCPUs (Intel Xeon).", "r²SCAN single point with density of states (8 atoms, 108 k-points, 864-point k-mesh for the density of states): 35 s on 4 vCPUs (Intel Xeon).", "r²SCAN+SOC single point with density of states (8 atoms, 108 k-points, 864-point k-mesh for the density of states): 75 s on 16 vCPUs (Intel Xeon).", "r²SCAN+SOC single point with band energies, 2 runs (8 atoms, 108 k-points): 13 s (bands at 10 k-points) and 13 s (with a search for the band edges over many further k-points) on 16 vCPUs (Intel Xeon).", "Together these used 50 vCPU-minutes."]}}